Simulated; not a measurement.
{"formula": "ScGa7N8", "space_group": "Cm", "property": "core-level shift in X-ray photoemission", "of": {"line": "Sc 2p", "reference": "scandium, in space group 194"}, "method": {"name": "r²SCAN without spin–orbit coupling, with a core electron taken out of one atom in a supercell of 64 atoms, and the valence electrons relaxed (ΔSCF). Our own script subtracts the reference crystal's result", "program": "VASP 6.6.1, with our DFT code and pydefect 0.10.1 for a charged supercell's images", "known_error": "In our tests on 31 lines of mostly covalent crystals with a gap and no oxygen or halogen, it missed the measured shifts by 0.3 eV on average, usually too high, and by about 0.9 in diamond, AlN and ZnS, while in ionic oxides most shifts were about 1 eV too high."}, "notes": ["The hole leaves the supercell charged. The screening part includes a correction of +0.41 eV for its periodic images, with the electrons' permittivity of 5.6 to 5.7 that our DFT code gives in r²SCAN.", "Counted from the valence band's top, as the known error's measurements of such crystals are too, a shift tells as much of that top as of the atom's charge. Counted from the Fermi level, as most spectra are, the line would lie higher by up to that top's real distance from the conduction band. The top is r²SCAN's, whose error differs between kinds of state, so a small shift between two crystals with unlike tops may be the functional's.", "A positive shift is a higher binding energy than the reference's. The initial-state part is from the level's depth in the ground state, and the screening part is positive where the hole is screened less well than in the reference. Satellites, vibrations and surfaces are left out.", "The level's depth is from the crystal's own cell, and the screening part from two runs of the supercell with the same settings, with the hole and without. There the hole's atom is a species of its own, and the others may have softer PAW files.", "The reference was calculated at its measured structure.", "The remaining notes are on the crystal's structure and ground state.", "The gap in r²SCAN is typically 20 to 30% too narrow, by our tests."], "values": {"binding_energy_from_the_valence_band_top_eV": 397.63, "binding_energy_shift_eV": -0.67, "initial_state_part_eV": -2.81, "screening_part_eV": 2.14, "counted_from": "the valence band's top", "reference_counted_from": "the Fermi level"}, "structure": {"cell": {"a": 10.434, "b": 6.445, "c": 7.64, "beta": 133}, "sites": [["Sc", "2a", 0, 0, 0], ["Ga", "2a", 0.0884, 0, 0.6671], ["Ga", "2a", 0.504, 0, 0.0043], ["Ga", "2a", 0.5812, 0, 0.6645], ["Ga", "4b", 0.2518, 0.2526, 0.5012], ["Ga", "4b", 0.338, 0.248, 0.1709], ["N", "2a", 0.1984, 0, 0.9997], ["N", "2a", 0.2771, 0, 0.6679], ["N", "2a", 0.6937, 0, 0.0023], ["N", "2a", 0.7623, 0, 0.6538], ["N", "4b", 0.027, 0.2599, 0.1763], ["N", "4b", 0.4406, 0.2518, 0.5021]], "relaxed_in": "r²SCAN", "starting_structure": "an ordered model of a disordered alloy, made by putting other elements into a structure from the Materials Project or the Crystallography Open Database and relaxing it with the learned potential PET-OMat"}, "ground_state": {"method": "r²SCAN", "program": "our DFT code", "energy_above_hull_meV_per_atom": 71, "magnetic_order": "none"}, "run_times": {"this_property": ["Our DFT code, r²SCAN DFPT permittivity and Born charges with their ground state (16 atoms, 100 k-points, further k-points of its own for the field's response): 40 s on 16 vCPUs (AMD EPYC).", "pydefect, image-charge correction: 2 s on 4 vCPUs (Intel Xeon).", "Its runs, timed or not, include those on its reference."]}}